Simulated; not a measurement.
{"formula": "Hf3Mn2Ni", "space_group": "P4/mmm", "property": "magnetic ground state among collinear orders", "method": {"name": "r²SCAN", "program": "dft", "known_error": "On metals of V to Ni other than oxides and halides in our tests, it told rightly whether a magnet has a net moment or is an antiferromagnet in 82 of 96, made strong magnets' net moments 14% too large on average, and gave moments to 13 of 22 that have no magnetic order. Its competing phases and elements may have used any of our builds. Put on one zero, their energies agreed within 0.13 meV per atom in nine of ten, but about one magnetic run in fifty ended in another state."}, "notes": ["The moments are spins alone, and a site's is that within a sphere whose radius is about 0.4 of its atom's shortest bond.", "The values with spin–orbit coupling rest on a further run, with no atom moved and the spins started along c. All the others leave it out.", "Moments that are too large can reverse the polarisation's sign, as they do in iron.", "In our tests r²SCAN made most magnetic metals' net moments too large, a few by over half. A weak moment can be several times too large, and even a large one may not be real."], "caution": "Some of these results are doubtful; see the notes after them.", "values": {"magnetic_order": "ferromagnetic", "kind_of_order_is_decided_in_this_method": false, "net_moment_μB_per_formula_unit": 0.1, "magnetisation_T": 0.013, "site_moments_μB": {"Mn": 0.1}, "spin_polarisation_at_fermi_level_percent": -26, "with_spin_orbit": {"sizes_of_spin_moments_μB": {"Mn": 0.18}, "net_spin_moment_μB_per_formula_unit": 0.18}, "without_it_on_the_same_k_points": {"sizes_of_spin_moments_μB": {"Mn": 0.21}, "net_spin_moment_μB_per_formula_unit": 0.22}, "list_of_orders": [{"order": "parallel spins", "energy_meV_per_magnetic_atom": 0}, {"order": "no moments", "energy_meV_per_magnetic_atom": 0.5}]}, "structure": {"cell": {"a": 3.163, "c": 9.352}, "sites": [["Hf", "1a", 0, 0, 0], ["Hf", "2g", 0, 0, 0.328], ["Mn", "2h", 0.5, 0.5, 0.1734], ["Ni", "1d", 0.5, 0.5, 0.5]], "relaxed_in": "r²SCAN", "starting_structure": "a calculated one from the Alexandria database"}, "ground_state": {"method": "r²SCAN", "program": "dft", "energy_above_hull_meV_per_atom": 112}, "notes_on_the_results": {"notes": ["By their coarse meshes of k-points, the list's energies can be several meV off.", "The polarisation is averaged over about 0.1 eV, and is negative since it favours the minority spin.", "The magnetic order is undecided, since the lowest states are too close to rank with confidence. The values are for one of them. DFT often gives a metal weak moments that the real one lacks, so this one's may not be real.", "No state is clearly lower than this one, of those found from 18 collinear starts. The list's distances and energies, per Mn, are from rougher runs with fewer k-points, on the structure relaxed from parallel spins. With the full k-points, and relaxed only where that promised a gain, the best other state lies 0.1 meV per Mn higher. One rougher run, whose opposed spins are slight within the atomic spheres, ended 0.3 meV per Mn above parallel spins, and isn't counted among the other states.", "Its states at the Fermi level have no value with spin–orbit coupling, since the ground state and the further runs with it and without it don't all have the same net moment, which may or may not be the coupling's doing."]}}